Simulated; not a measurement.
{"formula": "CdZnSe2", "space_group": "R3m", "property": "band gap", "method": {"name": "HSE06, without phonons or spin–orbit coupling, but for the values that name the coupling", "program": "dft", "known_error": "In our tests on 150 semiconductors to which it gave 1 to 4 eV, HSE06 missed the measured gap by 0.3 eV on average, and was up to about 1 eV too narrow in ionic ones."}, "notes": ["The change that spin–orbit coupling makes to the gap is from HSE06 made self-consistent with it.", "In our tests on 16 gaps under 4 eV, HSE06 with the coupling was 0.2 eV narrower than measured on average, and it can be 1 eV narrower in an ionic crystal."], "structure": {"cell": {"a": 4.135, "c": 20.51}, "sites": [["Cd", "3a", 0, 0, 0], ["Zn", "3a", 0, 0, 0.4974], ["Se", "3a", 0, 0, 0.1282], ["Se", "3a", 0, 0, 0.6161]], "relaxed_in": "r²SCAN+rVV10", "starting_structure": "a calculated one from the Materials Project"}, "values": {"band_gap_eV": 1.73, "gap_type": "direct", "valence_top_at": "Γ", "conduction_bottom_at": "Γ", "least_direct_gap_eV": 1.73, "band_gap_with_spin_orbit_eV": 1.59, "least_direct_gap_with_spin_orbit_eV": 1.59}, "measured": ["Measured on ZnCdSe2 (alloy, F-43m): band gap 2.1 eV (experimental value quoted from Adachi's 2009 compilation)."], "ground_state": {"method": "r²SCAN+rVV10", "program": "dft", "energy_above_hull_meV_per_atom": 27, "band_gap_eV": 1.18, "magnetic_order": "none"}, "notes_on_the_results": {"notes": ["The remaining notes are on the crystal's structure and ground state.", "Another structure of this formula, one built by analogy in space group I-42d, lies 23 meV per atom below the crystal."]}, "run_times": {"this_property": ["HSE06 single point (4 atoms, 196 k-points): 8 s on 16 vCPUs (AMD EPYC).", "r²SCAN+SOC single point with band energies (4 atoms, 64 k-points, with a search for the band edges over many further k-points): 8 s on 16 vCPUs (AMD EPYC).", "HSE06+SOC single point (4 atoms, 196 k-points): 60 s on 16 vCPUs (AMD EPYC).", "r²SCAN single point, 2 runs (4 atoms): 5 s (108 k-points) and 7 s (392 k-points) on 4 vCPUs (AMD EPYC).", "r²SCAN single point with band energies, 2 runs (4 atoms, 108 k-points): 4 s (bands at 3 k-points) and 7 s (bands at 68 k-points) on 4 vCPUs (AMD EPYC).", "Together these used 22 vCPU-minutes."]}}